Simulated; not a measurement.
{"formula": "HfRhIr", "space_group": "P6_3/mmc", "property": "electric field gradients and quadrupole couplings", "method": {"name": "r²SCAN", "program": "dft", "known_error": "These runs use's own PAW data, which differ from the ground state's."}, "notes": ["The gradients are for atoms at rest. Vzz is the tensor's principal value of largest size. A coupling is the size of eQVzz/h, for the isotope's tabulated quadrupole moment Q (Stone, IAEA, INDC(NDS)-0833, 2021).", "Spin–orbit coupling is left out, which can move the gradients at and beside Hf and Ir. In our tests it moved some heavy elements' by next to nothing, and Bi's in Bi₂Se₃ by over half."], "caution": "Some of these results are doubtful; see the notes after them.", "structure": {"cell": {"a": 4.475, "c": 5.487}, "sites": [["Hf", "2c", "1/3", "2/3", 0.25], ["Rh", "2d", "1/3", "2/3", 0.75], ["Ir", "2a", 0, 0, 0]], "relaxed_in": "r²SCAN", "starting_structure": "a calculated one from the Alexandria database"}, "values": {"sites": {"Hf": {"Vzz_1e21_V_per_m2": 9.43, "asymmetry": 0.0, "isotope": "177Hf", "quadrupole_coupling_size_MHz": 768, "highest_NQR_line_MHz": 165}, "Rh": {"Vzz_1e21_V_per_m2": 12.7, "asymmetry": 0.0}, "Ir": {"Vzz_1e21_V_per_m2": -8.66, "asymmetry": 0.0, "Vzz_axis": "along c (towards a neighbouring Ir)", "isotope": "191Ir", "quadrupole_coupling_size_MHz": 171, "highest_NQR_line_MHz": 85.4}}}, "ground_state": {"method": "r²SCAN", "program": "dft", "energy_above_hull_meV_per_atom": 78, "magnetic_order": "none"}, "notes_on_the_results": {"notes": ["By Löwdin's projections in the DFT code, Ir's d orbitals hold 7.99 electrons, and dxy + dx²−y² − (dxz + dyz)/2 − dz² is +0.12, with z along the axis of Vzz. These counts move charge from anions to cations, so they compare only between sites with like neighbours, and to about 0.03 electron. A positive imbalance makes Vzz more positive, but uneven p orbitals, which aren't counted, often outweigh it.", "The gradient at Ir is less sure than the known error says.", "At Hf and Rh, a coarser mesh of k-points may change the gradient by up to a quarter, or by 0.04 × 10²¹ V/m² where it is small."]}, "run_times": {"this_property": ["r²SCAN single point with electric field gradients (6 atoms, 4,860 k-points): 49 s on 4 vCPUs (Intel Xeon).", "r²SCAN single point with electric field gradients on a coarser k-mesh as a check (6 atoms, 2,352 k-points): 26 s on 4 vCPUs (Intel Xeon).", "r²SCAN single point (6 atoms, 1,089 k-points): 16 s on 4 vCPUs (Intel Xeon).", "Together these used 6.1 vCPU-minutes."]}}